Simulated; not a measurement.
{"formula": "Ge3SiO8", "space_group": "P3_221", "property": "thermal expansion", "method": {"name": "the quasi-harmonic approximation to first order (Grüneisen's relation), by finite displacements in r²SCAN", "program": "The DFT code for the forces and stresses, with our own scripts for the phonons and their sums", "known_error": "In our test of r²SCAN on 31 insulators without moments, mostly simple and all bonded in three dimensions, the mean coefficient near 300 K was typically 9% from the measured one, and nine in ten were within 20%, while the seven whose axes were compared, all uniaxial, were typically 1 × 10⁻⁶/K off along an axis and 4 at worst, which a crystal that expands more may exceed."}, "notes": ["The phonons are frozen waves at 2 special wavevectors, in supercells of up to 72 atoms, with the crystal pulled and pushed by up to 0.8%.", "The modes and the stiffness are kept as at 0 K, so above 300 K a real crystal's coefficient usually rises further than these do.", "The full quasi-harmonic approximation, which lets the crystal soften as it swells and here, as a simplification, takes each frequency as a straight line in the strain, tends to overshoot in insulators.", "In our test, a finer set of wavevectors typically moved the Grüneisen parameter of a group of modes by under 0.1, but by up to 0.4, and its mean frequency by up to 6%.", "The listed modes are at the volume of 0 K, and their Grüneisen parameters are for pressure from all sides. A single mode's is less sure than a group's, above all at a low frequency.", "Left out are defects, melting and other changes of phase, and any anharmonicity beyond the modes' shift with strain.", "A mean coefficient is over the directions, and at one temperature unless a range is named. The bulk moduli are Reuss's bound. Those at 0 and 300 K are the static lattice's at those temperatures' volumes, so they have only the softening that comes from swelling. The modes are grouped by frequency, and their Grüneisen parameters are weighted by heat capacity. Those, the thermal pressures and any compliances are at the volume of 0 K with zero-point motion, and the mean coefficient is the thermal pressure over three times the modulus there.", "The remaining notes are on the crystal's structure and ground state.", "The gap in r²SCAN is typically 20 to 30% too narrow, by our tests."], "values": {"mean_linear_expansion_at_300_K_1e-6_per_K": 7.7, "expansion_by_axis_at_300_K_1e-6_per_K": {"a": 11.1, "b": 11.1, "c": 0.9}, "thermal_pressure_by_axis_at_300_K_MPa_per_K": {"a": 1.0, "b": 1.0, "c": 0.64}, "compliances_at_0_K_per_TPa": {"S11 + S12": 12.8, "S13": -2.84, "S33": 10.4}, "mean_linear_expansion_by_temperature_1e-6_per_K": {"100 K": 3.4, "200 K": 6.1, "300 K": 7.7, "400 K": 8.6, "500 K": 9.1, "700 K": 9.6, "1000 K": 9.9, "1300 K": 10.0}, "mean_linear_expansion_from_300_to_1000_K_1e-6_per_K": 9.3, "fully_quasi_harmonic_expansion_at_300_K_1e-6_per_K": 7.9, "mean_gruneisen_parameter_at_300_K": 0.45, "mean_frequency_by_third_of_the_modes_cm-1": {"lowest": 148, "middle": 384, "highest": 853}, "gruneisen_parameter_by_third_of_the_modes": {"lowest": 0.5, "middle": 0.5, "highest": 0.3}, "part_of_mean_expansion_by_third_of_the_modes_1e-6_per_K": {"lowest": 4.0, "middle": 2.9, "highest": 0.9}, "thermal_pressure_at_300_K_MPa_per_K": 0.94, "zero_point_swelling_percent_of_volume": 0.79, "volume_at_300_K_Å3_per_atom": 13.48, "density_at_300_K_g_per_cm3": 3.84, "static_bulk_modulus_GPa": 42, "bulk_modulus_at_0_K_GPa": 41, "bulk_modulus_at_300_K_GPa": 40, "heat_capacity_at_constant_pressure_at_300_K_J_per_K_mol_atoms": 16.8, "specific_heat_at_300_K_J_per_g_K": 0.54, "calculated_wavevectors": [{"at": "M", "percent_of_zone": 50.0, "modes_as_cm-1_and_gruneisen_parameter": [[43, -0.2], [44, -0.1], [60, -0.5], [63, -0.3], [72, 0.1], [74, 0.8], [75, 0.2], [77, -0.1], [98, 1.0], [100, -0.2], [101, -0.3], [109, 1.2], [122, 1.0], [124, 0.8], [126, 0.9], [128, 0.7], [131, 0.0], [137, 0.1], [138, 0.5], [141, -0.1], [159, -0.3], [168, 0.1], [171, 0.49], [177, 0.44], [179, 0.27], [190, 0.44], [199, 0.25], [199, 0.38], [213, 0.46], [214, 0.08], [216, 0.39], [220, 0.54], [228, 0.3], [236, 0.14], [239, 0.28], [244, 0.4], [246, 0.35], [252, 0.17], [254, 0.29], [276, 0.01], [278, 0.11], [281, 0.3], [284, 0.25], [291, 0.22], [300, 0.25], [303, 0.21], [309, 0.25], [318, 0.54], [320, 0.01], [320, 0.17], [323, 0.41], [359, 0.24], [372, 0.5], [376, 0.67], [378, 0.47], [382, 0.27], [386, 0.34], [401, 0.25], [402, 0.21], [406, 0.24], [458, 1.04], [459, 1.01], [473, 1.06], [482, 1.03], [499, 0.99], [508, 0.95], [514, 0.93], [520, 0.87], [535, 0.85], [540, 0.86], [549, 0.84], [555, 0.81], [563, 0.76], [570, 0.78], [576, 0.75], [624, 0.44], [629, 0.56], [630, 0.56], [651, 0.57], [656, 0.57], [663, 0.55], [671, 0.51], [675, 0.5], [675, 0.49], [852, 0.06], [862, 0.06], [866, 0.15], [866, 0.15], [871, 0.05], [905, 0.05], [911, 0.08], [913, 0.07], [914, 0.06], [919, 0.07], [921, 0.06], [947, -0.01], [973, 0.14], [1014, 0.05], [1020, -0.05], [1021, -0.06], [1021, 0.03], [1024, 0.03], [1031, -0.03], [1034, 0.04], [1038, 0.03], [1046, 0.02], [1070, 0.01], [1081, 0.04]]}, {"at": "L", "percent_of_zone": 50.0, "modes_as_cm-1_and_gruneisen_parameter": [[70, 1.9], [75, 2.1], [75, 0.2], [80, 0.8], [82, 1.1], [83, 1.2], [84, 1.0], [92, 1.2], [93, 1.4], [97, 1.4], [104, 0.1], [106, -0.1], [127, 0.7], [131, 0.8], [140, 0.7], [144, 0.4], [145, 0.3], [149, 0.6], [150, 0.7], [155, 0.5], [170, 0.3], [175, 0.27], [176, 0.74], [181, 0.53], [183, 0.65], [195, 0.42], [203, 0.48], [206, 0.79], [212, 0.6], [213, 0.5], [214, 0.59], [220, 0.33], [224, 0.42], [232, 0.38], [241, 0.4], [241, 0.55], [250, 0.36], [262, 0.11], [264, 0.07], [266, 0.4], [269, 0.25], [277, 0.26], [280, 0.16], [291, 0.21], [294, 0.09], [300, 0.12], [303, 0.41], [307, 0.19], [312, 0.12], [320, 0.19], [326, 0.15], [364, 0.53], [364, 0.51], [370, 0.57], [374, 0.44], [374, 0.32], [383, 0.17], [396, 0.25], [397, 0.26], [404, 0.27], [457, 0.96], [459, 0.95], [464, 0.94], [472, 0.93], [477, 0.88], [486, 0.86], [492, 0.91], [509, 0.84], [523, 0.84], [559, 0.82], [563, 0.87], [565, 0.83], [567, 0.8], [572, 0.82], [573, 0.88], [611, 0.49], [617, 0.54], [658, 0.49], [659, 0.54], [667, 0.58], [670, 0.57], [671, 0.57], [685, 0.56], [687, 0.54], [855, 0.09], [856, 0.1], [857, 0.11], [875, 0.11], [878, 0.1], [882, 0.09], [904, 0.07], [908, 0.08], [911, 0.04], [927, 0.02], [928, 0.06], [951, 0.0], [977, 0.18], [996, 0.05], [999, 0.06], [1016, -0.07], [1025, -0.01], [1029, -0.05], [1030, -0.05], [1034, 0.0], [1045, 0.03], [1046, 0.03], [1073, 0.08], [1075, 0.09]]}]}, "structure": {"cell": {"a": 9.944, "c": 5.6}, "sites": [["Ge", "3a", 0.2703, 0, "2/3"], ["Ge", "6c", 0.2274, 0.73, 0.0142], ["Si", "3a", 0.7774, 0, "2/3"], ["O", "6c", 0.0523, 0.7101, 0.109], ["O", "6c", 0.0579, 0.1987, 0.0944], ["O", "6c", 0.1476, 0.4494, 0.4339], ["O", "6c", 0.1943, 0.5485, 0.9233]], "relaxed_in": "r²SCAN", "starting_structure": "an ordered model of a disordered alloy, made by putting other elements into a structure from the Materials Project or the Crystallography Open Database and relaxing it with the learned potential PET-OMat"}, "ground_state": {"method": "r²SCAN", "program": "dft", "energy_above_hull_meV_per_atom": 51, "magnetic_order": "none"}, "notes_on_the_results": {"notes": ["The wavevectors were chosen by the learned potentials PET-OMAD and PET-OMat, which give 9.8 and 7.3 × 10⁻⁶/K for the mean coefficient, on structures that the potentials relaxed and DFT didn't. To judge by them, this set may miss the mean coefficient by 0.4 × 10⁻⁶/K, and an axis by 0.6.", "Modes with a negative Grüneisen parameter cancel 3% of what the rest adds to the mean coefficient.", "In DFT the crystal has no imaginary mode at the wavevectors that were calculated for these numbers, near the volume that zero-point motion gives it. It is stable throughout the zone in the learned potentials PET-OMAD and PET-OMat, on structures that the potentials relaxed and DFT didn't. But in the learned potential PET-MAD, which relaxes the structure in place of DFT, the crystal has an imaginary mode of 44i cm⁻¹ at rest or under a slight strain. None of the distortions that DFT tried, frozen in with nothing relaxed, lowers its energy noticeably. If it has a very soft mode after all, so few wavevectors miss what that adds.", "A separate calculation of its harmonic spectrum, by frozen waves, found no imaginary mode at its own wavevectors."]}, "run_times": {"this_property": ["The learned potential PET-OMAD, relaxation, and quasi-harmonic phonons in supercells (36-atom unit cell): 3.3 min on 16 vCPUs (AMD EPYC).", "The learned potential PET-MAD, relaxation, and quasi-harmonic phonons in supercells (36-atom unit cell): 5.1 min on 16 vCPUs (AMD EPYC).", "The learned potential PET-OMat, relaxation, and quasi-harmonic phonons in supercells (36-atom unit cell): 3.0 min on 16 vCPUs (AMD EPYC).", "The learned potential PET-MAD, search for soft phonons and shears in small supercells, with nothing relaxed (36-atom unit cell, 4 irreducible q-points): 1.7 min on 4 vCPUs (Intel Xeon).", "The learned potential PET-OMat, search for soft phonons and shears in small supercells, with nothing relaxed (36-atom unit cell, 4 irreducible q-points): 72 s on 4 vCPUs (Intel Xeon).", "r²SCAN single point, 489 runs: from 12 s (36 atoms, 72 k-points) to 41 s (72 atoms, 12 k-points) on 16 vCPUs (AMD EPYC), summing to 3.4 h.", "Together these used 57 vCPU-hours."]}}